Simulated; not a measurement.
{"formula": "SrMg5Cu2", "space_group": "Immm", "property": "relaxed structure and formation energy", "method": {"name": "r²SCAN", "program": "dft", "known_error": "On alloys and other crystals with few anions or none in our tests, it missed measured formation enthalpies by 0.05 eV per atom and volumes by 1.5% on average. Its competing phases and elements may have used any of our builds. Put on one zero, their energies agreed within 0.13 meV per atom in nine of ten, but about one magnetic run in fifty ended in another state."}, "notes": ["A learned potential took the relaxation's first steps, and DFT finished it. No distortion of lower symmetry was looked for, except any that an order of spins or orbitals brings, so the crystal may be unstable against one.", "The hull is built from a list of measured and predicted phases of these elements, in the same method. Most of those were relaxed by a learned potential and then loosely by DFT, which in a few left the potential's cell as it was.", "In our tests the cohesive energies of 22 transition metals missed by 0.4 eV per atom on average, and a compound carries its elements' errors in proportion.", "The states at the Fermi level are averaged over about 0.1 eV.", "A label such as Mg1 counts that element's sites, in the structure's order.", "The formation energy is relative to fcc Sr (ferromagnetic in r²SCAN, unlike the real metal; the moments lower that metal by about 8 meV per Sr atom), hcp Mg and fcc Cu.", "Our list of phases has no other structure of this formula, so none was compared."], "values": {"formation_energy_eV_per_atom": -0.059, "energy_above_hull_meV_per_atom": 46, "cohesive_energy_eV_per_atom": 2.33, "band_gap_eV": 0.0, "states_at_fermi_level_per_eV_per_atom": 0.51, "unenhanced_sommerfeld_coefficient_mJ_per_K2_per_mol_of_atoms": 1.21, "density_g_per_cm3": 3.08, "volume_Å3_per_atom": 22.63, "magnetic_order": "none", "dimensions_of_bonding": 3, "is_polar": false, "nearest_neighbours_Å": {"Mg–Cu": 2.61, "Sr–Cu": 3.35}, "neighbours": {"Sr": "4 Cu at 3.35 Å and 14 Mg (8 at 3.74, 4 at 3.81 and 2 at 4.07 Å)", "Mg1": "2 Cu at 2.61 Å (180° apart), 8 Mg at 3.12 Å and 2 Sr at 4.07 Å", "Mg2": "3 Cu (1 at 2.71 and 2 at 2.78 Å), 6 Mg at 3.00 to 3.37 Å and 3 Sr (2 at 3.74 and 1 at 3.81 Å)", "Cu": "7 Mg (1 at 2.61, 2 at 2.71 and 4 at 2.78 Å) and 2 Sr at 3.35 Å"}, "lowest_mixture_of_other_formulas": [{"formula": "Mg2Cu", "space_group": "Fddd", "share_of_atoms": 0.5, "formation_energy_eV_per_atom": -0.095, "structure_is_from": "the Materials Project"}, {"formula": "SrMg2", "space_group": "P6_3/mmc", "share_of_atoms": 0.375, "formation_energy_eV_per_atom": -0.111, "structure_is_from": "the Materials Project"}, {"formula": "MgCu2", "space_group": "Fd-3m", "share_of_atoms": 0.125, "formation_energy_eV_per_atom": -0.126, "structure_is_from": "the Materials Project"}], "energy_above_that_mixture_meV_per_atom": 46}, "structure": {"cell": {"a": 4.29, "b": 8.14, "c": 10.368}, "sites": [["Sr", "2a", 0, 0, 0], ["Mg", "2d", 0.5, 0, 0.5], ["Mg", "8l", 0, 0.1856, 0.3374], ["Cu", "4j", 0.5, 0, 0.2482]], "relaxed_in": "r²SCAN", "before_relaxation": {"source": "a calculated one from the Alexandria database", "space_group": "Immm", "cell": {"a": 4.406, "b": 8.118, "c": 10.244}, "sites": [["Sr", "2a", 0, 0, 0], ["Mg", "2d", 0.5, 0, 0.5], ["Mg", "8l", 0, 0.1851, 0.3384], ["Cu", "4j", 0.5, 0, 0.2456]]}}, "notes_on_the_results": {"notes": ["The relaxed crystal is itself among the listed phases, one from Alexandria.", "No moments survive from a start with parallel spins."]}, "run_times": {"relaxation_and_ground_state": ["The learned potential PET-MAD, first guess at the structure, which DFT may not use (8 atoms): 14 s on 4 vCPUs (AMD EPYC).", "r²SCAN single point, 4 runs (8 atoms): from 8 s (192 k-points, light settings) to 18 s (540 k-points) on 4 vCPUs (AMD EPYC), summing to 51 s.", "r²SCAN relaxation (8 atoms, 288 k-points, 6 steps): 13 s on 16 vCPUs (AMD EPYC).", "r²SCAN single point with band energies (8 atoms, 288 k-points, bands at 192 k-points): 9 s on 16 vCPUs (AMD EPYC).", "Together these used 10 vCPU-minutes."]}}